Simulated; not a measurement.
{"formula": "MnInCrSe3", "space_group": "Cmcm", "property": "lattice thermal conductivity", "of": {"temperature_K": 600}, "method": {"name": "the phonons' Boltzmann equation with three-phonon, four-phonon and isotope scattering but none by electrons or spins, and wave-like tunnelling between branches, on forces from r²SCAN", "program": "The DFT code, phono3py 4.13 and FourPhonon 1.3, with our own scripts for the force constants", "known_error": "In our tests near 300 K, some in PBEsol, crystals that were too anharmonic for this method or had imaginary modes came out at 0.3 to 4 times the measured value."}, "notes": ["The crystal is taken as perfectly ordered, and any mixing of its elements on one kind of site, as in a solid solution, would usually lower the conductivity, and greatly if their masses differ widely.", "An element's sites are numbered in the order in which the structure lists them.", "The supercells' electrons are smeared by 0.2 eV, which weakens any anomaly that comes from the Fermi surface.", "Wavevectors q are in the reciprocal axes of the conventional cell.", "The remaining notes are on the crystal's structure and ground state.", "Without a U, r²SCAN can turn an insulating sulfide or selenide with moments into a metal, as r²SCAN did GaV₄S₈ in our tests, though most such metals had no gap in HSE06 either.", "r²SCAN can give a metal moments that are too large, or that the real one lacks, and can choose the wrong order."], "caution": "Some of these results are doubtful; see the notes after them.", "values": {"conductivity_W_per_m_K": null}, "structure": {"cell": {"a": 3.807, "b": 13.265, "c": 10.376}, "sites": [["Mn", "4c", 0, 0.4179, 0.25], ["In", "4c", 0, 0.7264, 0.25], ["Cr", "4a", 0, 0, 0], ["Se", "4c", 0, 0.0472, 0.25], ["Se", "8f", 0, 0.37, 0.0221]], "relaxed_in": "r²SCAN", "starting_structure": "a calculated one from the Open Quantum Materials Database"}, "ground_state": {"method": "r²SCAN", "program": "dft", "energy_above_hull_meV_per_atom": 105, "magnetic_order": "ferrimagnetic"}, "notes_on_the_results": {"notes": ["The conductivity isn't settled, since in displacements as large as thermal motion's at 600 K the cubic forces are 31.8% of the harmonic ones, and we trust force constants of the lattice at rest only up to 30%. The fitted force constants give no imaginary phonon.", "Its phonons' widths are on average 30.7% of their frequencies, counting none as over 100%, where we trust this perturbation theory only up to 8%. Without four-phonon scattering, whose calculated rates are unsure once they are so high, the mean width would be 16.5%. The solution itself came to 0.32 W/(m K), as a mean over directions. That and the figures below may be far off, and count as no values. In our tests, crystals that were too anharmonic mostly came out at 0.4 to 0.9 times their measured conductivities, but CuI at 4 times. The force constants were fitted to the forces in 118 randomly displaced supercells, without the long-range forces of Born charges, which need a gap.", "By direction, the solution came to 0.44 W/(m K) along a, 0.22 along b and 0.32 along c.", "The forces are those of the ferrimagnetic state that was calculated, at 0 K. Heat that the spins carry is left out, and so is their scattering of phonons. That scattering would lower the lattice's part, above all where the spins are disordered. In r²SCAN the crystal has no gap, or one of under 0.1 eV. Heat that electrons carry, which is most of a good metal's, is left out, and so is their scattering of phonons. In our test, InAs, InSb and black phosphorus, whose calculated gaps are under 0.1 eV, came within 13% of their measured conductivities. Cu, TiC and θ-TaN came within 15% of the lattice's part in published calculations that have that scattering, but W was 4 times as high. Al was about 2 to 3.5 times as high as published even without it. TiN, HfN, TaC and NbC, which were checked for their high values, were 4 to 9 times as high as published lattice parts.", "The heat capacity is 1.88 MJ/(m³ K). In displacements as large as classical thermal motion's, the cubic forces are 32% of the harmonic ones. The strongest bonds set that figure, which says little of a loosely held atom. Over all the modes, most of which carry little heat, the phonons' widths are on average 30.7% of their frequencies, and would be 16.5% without four-phonon scattering. Four-phonon collisions make 42% of the scattering of those that carry the heat.", "Half of the heat is carried by phonons below 85 cm⁻¹, and nine tenths below 197, in a spectrum that reaches 281 and whose widest gap runs from 257 to 271. Half is carried by free paths of over 0.53 nm, in modes that hold 6.4% of the heat capacity. Half is carried by phonons that are faster than 1.3 km/s, and half by those that live longer than 0.51 ps. These medians follow whichever modes still carry the heat, so more scattering can raise them. Those figures are of the mean over directions. In the worst one, half of the heat is carried by modes that hold 0.61% of the heat capacity, and the carriers' velocities have a median component that way of 0.91 km/s, and their lifetimes a median of 0.85 ps. In the best, those are 5.3%, 1.1 km/s and 0.47 ps.", "By frequency, in steps of 25 cm⁻¹ from zero, the shares of the heat are 20, 11, 14, 13, 13, 12, 3, 5 and 4%, with 5% above 225. By branch, counted from the lowest at each wavevector, the first 6 carry 1, 19, 2, 7, 2 and 2%, and the other 30 together 66%.", "These are the 8 modes with the largest shares of the heat on this mesh of 750 wavevectors, each with its number of equivalent wavevectors, its frequency, speed and lifetime, and their joint share: branch 2 at q = (0, 0, 1/5), ×2, 13 cm⁻¹, 2.0 km/s, 32 ps, 8.0%; branch 4 at q = (0, 1/5, 0), ×2, 14 cm⁻¹, 2.7 km/s, 7.9 ps, 2.8%; branch 2 at q = (0, 1/5, 1/5), ×4, 17 cm⁻¹, 1.9 km/s, 7.0 ps, 2.7%; branch 2 at q = (1/15, 1/5, 0), ×4, 14 cm⁻¹, 1.7 km/s, 8.0 ps, 2.3%; branch 2 at q = (1/15, 0, 0), ×2, 12 cm⁻¹, 2.1 km/s, 4.0 ps, 1.1%; branch 4 at q = (0, 0, 1/5), ×2, 27 cm⁻¹, 3.5 km/s, 1.0 ps, 0.8%; branch 2 at q = (0, 0, 2/5), ×2, 25 cm⁻¹, 1.6 km/s, 5.1 ps, 0.5%; branch 4 at q = (1/15, 1/5, 0), ×4, 27 cm⁻¹, 3.4 km/s, 0.45 ps, 0.5%. The modes nearest Γ also stand for the longer waves that the mesh misses, so their shares, and those of the lowest frequencies, depend on the mesh. The four-phonon rates are sampled at random, so the lifetime and share of a mode that is scattered mostly that way can be far off.", "It would be 50% higher without four-phonon scattering, the same with one isotope of each element, and the same by relaxation times. Tunnelling between modes gives 58% of it, or 0.19 W/(m K), which is left out of the shares of the heat above. Our own correction for the longest sound waves, which phono3py's mesh samples poorly, gives 3% of the conductivity. In grains of 100 nm, whose walls scatter every phonon, it is 0.32 W/(m K), or 100% as much. That includes 0.19 W/(m K) of tunnelling, which was calculated again with the walls' scattering added to the modes' widths. Of the heat in those grains, tunnelling aside, half is carried below 93 cm⁻¹ and nine tenths below 200, and the lowest three branches carry 19%. With tunnelling, the conductivity within such a grain is 0.44 W/(m K) along a, 0.21 along b and 0.30 along c. Tunnelling isn't calculated again for the mean values without four-phonon scattering and with one isotope of each element, but is held at 0.19 W/(m K).", "By the fitted force constants, the lowest optical mode at Γ is 9 cm⁻¹, moving the atoms mostly along c, with 65% of its kinetic energy on In and 26% on Se (18% on Se2); and the lowest mode of the waves that double the cell, at q = (1/2, 1/2, 0), is 14 cm⁻¹, moving the atoms mostly along c, with 97% of its kinetic energy on In. Under 40 cm⁻¹ the fit can be off by tens of cm⁻¹, and can hide a weak instability. A mode can be low because its atoms are heavy, so these shares needn't show which atom is held most loosely.", "At 600 K its phonons are strongly damped. Heat then also shifts their frequencies, which is left out, and can change the value by a third or more.", "In its harmonic spectrum, by frozen waves, a mode at Γ or on the zone's boundary is too soft, beside the calculation's noise, to be sure of its frequency or that it's real.", "The remaining notes are on the crystal's structure and ground state.", "The crystal's relaxation moved far from the starting structure."]}, "run_times": {"this_property": ["Drawing of randomly displaced supercells: 1 s on 4 vCPUs (Intel Xeon).", "r²SCAN single point, 122 runs (spin-polarised): from 29 s (36 atoms, 3×3×3 k-mesh) to 8.2 min (60 atoms, 24 k-points) on 16 vCPUs, summing to 3.8 h.", "phono3py and FourPhonon, phonon Boltzmann transport with three-phonon scattering and randomly sampled four-phonon processes, after a fit of force constants to given forces (12 atoms, 750 three-phonon q-points): 2.9 min on 16 vCPUs (AMD EPYC).", "Together these used 61 vCPU-hours."]}}